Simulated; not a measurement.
{"formula": "Ca2MnN3", "space_group": "P-1", "property": "refractive index and optical absorption", "method": {"name": "r²SCAN by independent particles, moved to HSE06's gap, without excitons, local fields, phonons or spin–orbit coupling", "program": "dft", "known_error": "We have no test on magnets, and in our tests on 54 other crystals with direct gaps over 1.2 eV, it missed the refractive index measured below the gap by 3% on average."}, "notes": ["HSE06 can hold up moments and open a false gap in a compound that is really a metal, as many with one d electron or a mixed valence are.", "The onsets share the error of HSE06's gap. In our tests on 44 magnetic insulators of 3d metals, HSE06 missed the measured gap, mostly an edge of absorption, by 0.7 eV on average, and was usually too wide.", "Coordinates of k are in the reciprocal axes of the conventional cell.", "The remaining notes are on the crystal's structure and ground state.", "r²SCAN can choose the wrong magnetic order, or give one to a crystal that really has none."], "caution": "Some of these results are doubtful; see the notes after them.", "values": {"refractive_index_at_long_wavelengths": 2.72, "electronic_permittivity": 7.41, "refractive_index_at_589_nm": 3.18, "refractive_index_at_589_nm_by_polarisation": {"at 13° from a": 2.69, "at 42° from c": 3.31, "at 44° from b": 3.48}, "birefringence_at_long_wavelengths": 0.534, "birefringence_at_589_nm": 0.797, "abbe_number": null, "onset_of_direct_absorption_at_1_per_μm_eV": 1.69, "onset_above_band_gap_eV": 0.0, "onset_of_direct_absorption_at_10_per_μm_eV": 2.02, "direct_absorption_at_589_nm_per_μm": 15, "efficiency_of_an_ideal_solar_cell_0.5_μm_thick_by_direct_absorption_percent": 29.2}, "structure": {"cell": {"a": 5.399, "b": 5.69, "c": 6.268, "alpha": 73.68, "beta": 69.56, "gamma": 64.33}, "sites": [["Ca", "2i", 0.0807, 0.1911, 0.1616], ["Ca", "2i", 0.3454, 0.554, 0.2971], ["Mn", "2i", 0.3545, 0.0614, 0.6845], ["N", "2i", 0.1289, 0.3746, 0.7416], ["N", "2i", 0.304, 0.916, 0.4829], ["N", "2i", 0.3795, 0.8301, 0.9244]], "relaxed_in": "r²SCAN", "starting_structure": "a guess, made by putting other elements into another crystal's structure, and relaxing or resizing it with learned potentials"}, "ground_state": {"method": "r²SCAN", "program": "dft", "energy_above_hull_meV_per_atom": 0, "magnetic_order": "antiferromagnetic"}, "notes_on_the_results": {"notes": ["Every transition is moved up by 1.13 eV, which makes the least direct gap 1.69 eV, as in HSE06. That is also its band gap.", "The transition across r²SCAN's least direct gap, at the zone-boundary point k = (0, 0.5, 0.5), is forbidden or nearly so: its Kane energy 2|p|²/m is under 0.01 eV. The first transition at that point whose mean Kane energy is 1 eV or more lies 2.79 eV higher.", "The polarisations' onsets lie close together: their spread, from where one reaches 1 per μm to where all do, is 0.02 eV.", "Up to 9 eV, the mean ε₂, smoothed, has peaks of 4.5 at 2.2 eV, 7.7 at 4.9 eV and 7.5 at 7.1 eV.", "Light of 589 nm lies above the direct gap, so the index there is the real part of a complex one, which we haven't tested and which can change fast with the wavelength. The mean index doesn't rise from 656 nm to 486, where it is 3.14 and 2.60, so it has no Abbe number.", "Sunlight (AM1.5G) offers 22.8 mA/cm² above the band gap of 1.69 eV, of which a film 500 nm thick on a mirror, with no reflection at its front, absorbs 22.8. With only the radiative loss of a perfect absorber with that gap, a film's efficiency would be 29.2%. That is as uncertain as the absorption near the edge.", "The shift exceeds the gap that it corrects, so the strength of the absorption near the edge is uncertain. Where that absorption is strong, the index is uncertain too, even at long wavelengths. In a magnet one shift for all transitions is crude, and those within an ion's own shell, which colour many such crystals, are missing.", "The remaining notes are on the crystal's structure and ground state.", "Without a U, the gap in r²SCAN of a compound with moments on an open d shell can be several times too narrow."]}, "run_times": {"this_property": ["HSE06 single point with band energies (12 atoms, 48 k-points, bands at 5 k-points, spin-polarised): 70 s on 16 vCPUs (AMD EPYC).", "r²SCAN single point with independent-particle optics, 2 runs (12 atoms, 280 k-points, spin-polarised): 97 s (1 k-point for the optics, 46 empty bands) and 12 min (66 empty bands) on 16 vCPUs (AMD EPYC).", "Together these used 3.9 vCPU-hours."]}}